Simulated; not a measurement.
{"formula": "Sb2Te3", "space_group": "R-3m", "property": "a calculation that gave no result", "of": "the electronic and static permittivities, Born charges and optical vibrations at Γ", "method": {"name": "the dielectric response, starting from the crystal as relaxed in PBE0", "program": "our DFT code", "in_general": "Perturbation theory gives the electronic permittivity and Born charges, without dispersion corrections. Where it can't take the ground state's functional, the crystal is relaxed in another. Harmonic vibrations give the ions' part. Against measurements, r²SCAN's electronic permittivity was typically 5% off (HSE06's 2%), at worst 31% high or 66% low, and the top frequency 3%. Across 120 crystals, r²SCAN's static permittivity was typically 4% off below 20, and 21% above. Our DFT code gives the electrons' response and force constants. A repeat uses VASP. Our own scripts take slopes where VASP gives only forces or Berry phases, impose symmetry and sum rules, find the modes, and apply Gonze and Lee's formulas."}, "notes": ["Its times may leave out other runs that it had begun."], "structure": {"cell": {"a": 4.268, "c": 32.464}, "sites": [["Sb", "6c", 0, 0, 0.3944], ["Te", "3a", 0, 0, 0], ["Te", "6c", 0, 0, 0.2206]], "relaxed_in": "PBE0", "starting_structure": "a measured one from the Crystallography Open Database"}, "notes_on_the_results": {"notes": ["It was stopped before it finished."]}, "run_times": {"this_calculation": ["Our DFT code, PBE0 DFPT Γ-point phonons with their ground state (5 atoms, 121 k-points): 39 min on 16 vCPUs (Intel Xeon).", "Our DFT code, r²SCAN DFPT Γ-point phonons with their ground state, 2 runs (5 atoms): 3.6 min (121 k-points) and 10 min (338 k-points) on 16 vCPUs (Intel Xeon).", "Our DFT code, PBE0 single point (5 atoms, 50 k-points): 74 s on 16 vCPUs (Intel Xeon).", "Our DFT code, PBE0 DFPT permittivity and Born charges with their ground state (5 atoms, 50 k-points): 3.0 min on 16 vCPUs (Intel Xeon).", "Our DFT code, PBE0 DFPT permittivity and Born charges with their ground state, unfinished (5 atoms, 256 k-points): 5.0 h on 16 vCPUs (AMD EPYC).", "Together these used 95 vCPU-hours."]}}